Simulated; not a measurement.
{"formula": "Ba3Al2MoO8", "space_group": "P-3m1", "property": "effective masses", "method": {"name": "r²SCAN+U without spin–orbit coupling or phonons, as the bare bands' conductivity masses, averaged over each edge's carriers at 300 K", "program": "The DFT code and BoltzTraP2 26.3.1"}, "notes": ["A carrier's mass is the harmonic mean over directions.", "The distance to the next band is the least at one k-point, among the states within 0.1 eV of the edge.", "The masses are averaged over magnetic domains.", "The moments are held in their order, which a real crystal may have lost at 300 K. Another order, even of nearly the same energy, can halve or double a heavy mass.", "Values are capped at 50 mₑ. A heavier mass is only rough, and the interpolation's noise can make it far too light.", "These masses can depend strongly on the U, and with the same U two codes differed by a quarter in one of our tests. Real carriers in such a crystal may hop as small polarons, which are left out.", "The remaining notes are on the crystal's structure and ground state.", "The gap in r²SCAN+U may be too narrow, but a U on Mo or W can also open a gap in a crystal that is really a metal.", "r²SCAN+U can choose the wrong magnetic order, or give one to a crystal that really has none."], "caution": "Some of these results are doubtful; see the notes after them.", "values": {"electron_mass_mₑ": 5.0, "electron_masses_by_direction_mₑ": {"in the ab plane": 3.4, "along c": "over 50"}, "electron_density_of_states_mass_mₑ": 6.3, "effective_density_of_conduction_states_at_300_K_per_cm3": 3.9e+20, "distance_to_the_next_conduction_band_of_its_spin_eV": 1.05, "hole_mass_mₑ": 5.3, "hole_masses_by_direction_mₑ": {"in the ab plane": 3.6, "along c": "over 50"}, "hole_density_of_states_mass_mₑ": 8.3, "effective_density_of_valence_states_at_300_K_per_cm3": 6e+20, "distance_to_the_next_valence_band_of_its_spin_eV": 0.11}, "structure": {"cell": {"a": 5.675, "c": 7.39}, "sites": [["Ba", "1a", 0, 0, 0], ["Ba", "2d", "1/3", "2/3", 0.323], ["Al", "2d", "1/3", "2/3", 0.7649], ["Mo", "1b", 0, 0, 0.5], ["O", "2d", "1/3", "2/3", 0.9946], ["O", "6i", 0.1665, 0.8335, 0.668]], "relaxed_in": "r²SCAN+U (U = 2.7 eV on Mo)", "starting_structure": "a calculated one from the Alexandria database"}, "ground_state": {"method": "r²SCAN+U", "program": "dft", "energy_above_hull_meV_per_atom": 81, "magnetic_order": "antiferromagnetic"}, "notes_on_the_results": {"notes": ["Electrons: 3.37 mₑ in the ab plane and 1500 along c, with a harmonic mean of 5.05. Their density-of-states mass, with all bands and valleys, is 6.28 mₑ. At the edge's own wavevector, the next band of its spin lies 1.12 eV higher. Among the states within 0.1 eV of the edge, that vertical distance falls to about 1.05 eV.", "Holes: 3.58 mₑ in the ab plane and 210 along c, with a harmonic mean of 5.32. Their density-of-states mass, with all bands and valleys, is 8.29 mₑ. At the edge's own wavevector, the next band of its spin lies 0.25 eV lower. Among the states within 0.1 eV of the edge, that vertical distance falls to about 0.11 eV.", "The magnetic cell is twice as large as the crystal's primitive cell. That folds the bands, so the next band can be the same one, brought from another wavevector."], "on_the_method": {"known_error": "We have no test on magnets or on bands as narrow as its electrons' and holes', whose masses depend strongly on the functional and the U, and whose real carriers often hop as small polarons."}}, "run_times": {"this_property": ["r²SCAN+U single point with band energies, 5 runs (28 atoms, 144 k-points, spin-polarised): from 39 s (bands at 40 k-points) to 2.3 min (bands at 320 k-points) on 16 vCPUs (AMD EPYC), summing to 8.0 min.", "BoltzTraP2, band interpolation and Boltzmann transport (28 atoms, 6 bands, 526 irreducible k-points): 4 s on 4 vCPUs (Intel Xeon).", "Together these used 2.1 vCPU-hours."]}}